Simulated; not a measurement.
{"formula": "CdZn4S5", "space_group": "P3m1", "property": "point defect", "of": {"defect": "Li on Zn's site", "site": ["Zn", "1b", "1/3", "2/3", 0.1027]}, "method": {"name": "HSE06 supercell at one k-point, with the atoms held where r²SCAN left them after a search in PBEsol, and corrected for its size", "program": "VASP 6.6.1, with our DFT code for the band gap and the permittivities, and pydefect 0.10.1 for the correction", "known_error": "Only two deep acceptors' levels were checked, which were 0.06 and 0.13 eV deeper than measured; it binds localised holes less deeply than our study in r²SCAN, by up to 2 eV in the widest gaps."}, "notes": ["The remaining notes are on the crystal's structure and ground state.", "The gap in r²SCAN is typically 20 to 30% too narrow, by our tests."], "caution": "Some of these results are doubtful; see the notes after them.", "values": {"stable_charges": null, "transition_levels": null}, "structure": {"cell": {"a": 3.864, "c": 31.972}, "sites": [["Cd", "1a", 0, 0, 0], ["Cd", "1a", 0, 0, 0.2094], ["Zn", "1a", 0, 0, 0.4092], ["Zn", "1a", 0, 0, 0.6029], ["Zn", "1a", 0, 0, 0.7966], ["Zn", "1b", "1/3", "2/3", 0.1027], ["Zn", "1b", "1/3", "2/3", 0.3123], ["Zn", "1b", "1/3", "2/3", 0.506], ["Zn", "1b", "1/3", "2/3", 0.6998], ["Zn", "1b", "1/3", "2/3", 0.8932], ["S", "1a", 0, 0, 0.0791], ["S", "1a", 0, 0, 0.2885], ["S", "1a", 0, 0, 0.4822], ["S", "1a", 0, 0, 0.676], ["S", "1a", 0, 0, 0.8697], ["S", "1b", "1/3", "2/3", 0.1754], ["S", "1b", "1/3", "2/3", 0.3854], ["S", "1b", "1/3", "2/3", 0.5791], ["S", "1b", "1/3", "2/3", 0.7728], ["S", "1b", "1/3", "2/3", 0.9659]], "relaxed_in": "r²SCAN", "starting_structure": "a calculated one from the Materials Project"}, "ground_state": {"method": "r²SCAN", "program": "our DFT code", "energy_above_hull_meV_per_atom": 23, "magnetic_order": "none"}, "notes_on_the_results": {"notes": ["Charges from +1 to −1 were calculated, in a supercell of 180 atoms whose images lie 11.6 Å apart. There, at one mean-value k-point, away from Γ, VASP relaxed ten defect structures with PBEsol, and then, with r²SCAN, the best at each charge that the defect held. A relaxation stops, often at its first step in the second functional, once it is predicted to gain under 4 meV more in the first or 8 meV in the second, and that gain is counted. One that runs out of steps may have up to 50 meV left. The size correction (after Kumagai and Oba) uses a static permittivity of 8.5 to 8.8 by axis. Of three sites it is on the one that is lowest at a charge of −1, by 0.03 and 0.08 eV in PBEsol. Its other charges were started only there, and on another site its levels may differ. Of the eight sites that Zn has, only three were calculated.", "VASP then ran HSE06 on four of the defect's structures and on the perfect cell, with the atoms held. Those are the states that were stable in r²SCAN or might become so, and the hybrid hasn't tested any other charge. The valence-band top is the perfect cell's highest level, moved by r²SCAN's step from its k-point to the true top, and the gap of 2.6 eV is HSE06's by our DFT code.", "Its levels in HSE06 aren't settled, since not every run finished soundly.", "Counting from the valence-band top, the study from r²SCAN's energies, in the same gap, has (0/−1) at 0.17 eV. That study's energy at a charge of 0 isn't plain r²SCAN's, whose self-interaction tends to spread a carrier. The trapped hole's energy is taken from its orbital, as calculated in the same structure without that carrier.", "These further numbers aren't settled. HSE06 has only a state at a charge of −1, and so no level."]}, "run_times": {"this_property": ["Our DFT code, r²SCAN single point (20 atoms, 36 k-points): 11 s on 4 vCPUs (Intel Xeon 6975P-C).", "Our DFT code, HSE06 single point (20 atoms, 36 k-points): 73 s on 16 vCPUs (AMD EPYC).", "Our DFT code, r²SCAN single point with band energies (20 atoms, 64 k-points, bands at 4 k-points): 19 s on 4 vCPUs (AMD EPYC).", "Our DFT code, r²SCAN DFPT Γ-point phonons, permittivity and Born charges with their ground state (20 atoms, 49 k-points, further k-points of its own for the field's response): 2.2 min on 16 vCPUs (AMD EPYC).", "pydefect, finite-size charge corrections, 16 runs: 3 to 6 s each on 4 vCPUs, summing to 65 s.", "Its runs, timed or not, include those on the perfect crystal, and the semilocal search for the defect's structures."]}}